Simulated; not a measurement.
{"property": "core-level binding energies and their shifts (XPS)", "surface": "β-Si₃N₄(0001) with 6.0 NH₂ and 6.0 NH per nm²", "species": "Ta(NtBu)(NEt2)3 ((tert-butylimido)tris(diethylamido)tantalum), adsorbed whole. No atom of it is within bonding distance of the surface, and it has no ordinary hydrogen bond.", "structure_from": "r²SCAN+rVV10 in our DFT code relaxed it, after a search with a learned potential. It's the lowest structure found in which the adsorbate stays whole, and its reactions, which may lead lower, weren't searched for. In that functional it lies at -0.98 eV from the clean slab and the free adsorbate.", "series": ["Core levels after adsorption of compounds of Ta on β-Si₃N₄(0001) with 6.0 NH₂ and 6.0 NH per nm², changing the ligands", "Core levels after adsorption of Ta(NtBu)(NEt2)3 on the metals, nitrides and oxides that meet in selective deposition, changing the surface", "Core levels after adsorption of Ta(NtBu)(NEt2)3 on β-Si₃N₄(0001), changing how the surface is ended"], "slab": "The slab was cut from the bulk crystal, with five atomic planes. Its lowest layers are held at the bulk's places, and their cut bonds are capped with H. Its top was annealed with the learned potential PET-MAD-S 1.6, and r²SCAN+rVV10 then chose among several forms. Here its cell has 45 Si, 73 N, 84 H, Ta and 16 C in all, on 1.50 nm², which makes 0.67 of the added species per nm². The crystal's own narrow channels run straight through the slab, to its held back.", "definition": "A binding energy is the energy that takes one electron out of that atom's core shell, with the other electrons relaxed and the nuclei held, as in the main line of an X-ray photoelectron spectrum (XPS). It counts from the clean face's vacuum level, with the substrate's own lines held where they are on the clean face, as spectra are aligned in practice. A measured spectrum counts from the sample's Fermi level, and so lies several eV lower, so it's the distances between the lines here, the substrate's included, that compare with one. A shift is this line less the other, so that a positive one is a higher binding energy. Its initial-state part is the change in the depth of the shell's Kohn–Sham level without a hole, and its final-state part is the rest, which is negative where the hole is better screened. Satellites, multiplets and vibrations are left out.", "method": "Plane-wave PAW DFT in VASP 6.6.1, in r²SCAN, HSE06 and PBEsol, all on that one structure, with a cutoff of 450 eV, real-space projectors, Gaussian smearing of 0.05 eV, the Γ point, and the Coulomb kernel cut off across the vacuum. The PAW files are Si_GW, N_GW, H, Ta_pv and C. Each energy is the difference of two self-consistent total energies, with and without the hole (ΔSCF). The hole is spherical and has no spin, and the rest of the core is frozen. The runs have no spin. The electron leaves the slab. Our own classical correction turns the thin slab, with a hole in every cell, into a thick solid with one hole. It treats the hole as a charge in a layered dielectric (after Komsa and Pasquarello, Phys. Rev. Lett. 110, 095505, 2013), whose permittivity is the slab's own answer to a field in r²SCAN. With a hole the bands' fillings are held, with few or no empty bands, so VASP's warnings of too few bands and of their order are expected. The energy is minimised until a step gains under 3 meV, or for at most 16 steps (twice, if those still gain over 30), in PBEsol from the ground state's orbitals, and then in each other functional from the last one's. That aims at the state which grows out of the ground state, though where the hole pulls an empty level down, electrons can drift into it. Charges are Bader's, from critic2, and count the hole's own. They're only a rough guide to a shift, since a hole makes its atom's basin swell, and the border between two atoms of one element moves easily. So a species' gain of Bader electrons overstates what the hole draws from the slab, most of all where its atom is bonded to the surface. A bond here is a distance within about 0.4 Å of the sum of two covalent radii.", "scale": "The calculation gives only differences, so each functional is made to match one measured line of each element, which no shift depends on: Ta 4f7/2 at 21.6 eV from the Fermi level in tantalum (as given by the X-Ray Data Booklet), with HSE06 made to match r²SCAN on TaCl5 gas instead; N 1s at 405.52 eV in NH3 gas (as given by Jana and Herbert, 2023); C 1s at 290.84 eV in CH4 gas (as given by Wang and Chong, 2025); Si 2p3/2 at 107.1 eV in SiH4 gas (our estimate from the 107.3 eV that Ozaki et al., 2016 give for Si 2p, which we take for the doublet's centre). ", "known_errors": "Our lab check was on OH, water and small molecules on oxides, half of them on TiO₂. r²SCAN missed 14 measured shifts between two lines of one element in one sample by 0.30 eV on average, or 11% of their mean size (HSE06 by 0.31 eV and PBEsol by 0.29 eV), and by 1.1 at most, and had the right sign in 14 of the 14 of 0.2 eV or more. It missed 4 distances between lines of unlike elements by 0.34 eV on average, or 0.16% (HSE06 by 0.26 eV and PBEsol by 0.53 eV), and by 0.5 at most. That met our own marks. It had no case like this one, with such a species on this sort of substrate, so these values' errors may be larger. A transition metal's own line in a compound is less sure: r²SCAN missed 6 measured shifts of Ti, Cr, Fe and Co between gases by 0.45 eV on average, or 18% (HSE06 by 0.30 eV). The scale of Ta is set in a metallic crystal, and carries over to other materials less well. On such scales r²SCAN's binding energies of gases were off from measurements by -0.1 to +0.1 eV for Sn, -1.2 to -0.3 eV for Ti, -1.1 to -0.3 eV for Cr, +0.3 to +0.4 eV for Fe and +0.2 to +0.9 eV for Co (at most 0.3%), and no other element was tested. A distance between such a line and another element's has that error too, and shifts between like compounds should be surer. On the molecules by which we chose the PAW files, r²SCAN's shifts differed on average from those of all-electron PySCF, whose whole core relaxes, by 0.19 eV for Ta (6%; 3 molecules; 0.07 eV in the final-state part alone), 0.04 eV for N (1%; 8 molecules; 0.02 eV in the final-state part alone), 0.05 eV for C (1%; 10 molecules; 0.03 eV in the final-state part alone) and 0.18 eV for Si (7%; 6 molecules; 0.11 eV in the final-state part alone). In tests on a few insulators and semiconductors, a line moved by 0.03 eV on average and 0.16 at most with the holes twice as far apart, at the same coverage (21 holes, in PBEsol); by 0.03 eV on average and 0.10 at most with a thicker slab (9 holes, in PBEsol); by 0.01 eV on average and 0.08 at most with a finer k-mesh (15 holes, in PBEsol); by 0.03 eV on average and 0.13 at most with a cutoff of 600 eV and exact projectors (9 holes, in r²SCAN). Between our thin slabs of one compound, the distance of the substrate's own lines from each other varies by up to about 0.4 eV (0.7 in SrTiO₃). No shift of a surface species from a free molecule was checked against measurements, and such a one also has the error of the face's vacuum level. The lines are for this coverage, and include the field of the species in the other cells. In three PBEsol tests outside metals, a quarter of the coverage moved a line by 0.14 to 0.37 eV, or 14 to 27% of the species' change to the vacuum level. A line also depends on its structure: bonds 0.02 Å shorter moved one molecule's Hf 4f by 0.22 eV.", "substrate": {"about": "Its own lines are of a hole on one atom near the clean slab's middle, which is only 4 Å under its outermost atoms, moved by their initial-state shifts to the mean of that element's atoms there.", "binding_energy_eV": {"Si 2p3/2": {"r²SCAN": 104.67, "HSE06": 104.68, "PBEsol": 104.55}, "N 1s": {"r²SCAN": 400.42, "HSE06": 400.44, "PBEsol": 400.55}}, "standard_deviation_of_those_atoms'_levels_in_r²SCAN_eV": {"Si": 0.05, "N": 0.1}, "electronic_permittivity_in_the_slab's_middle_in_r²SCAN": 4.0, "change_of_the_vacuum_level_from_the_clean_face's_in_r²SCAN_eV": -0.05}, "lines": [{"line": "Ta 4f7/2", "atom": "Ta1", "which_is": "Ta in Ta(NtBu)(NEt2)3 (which has no bond to the surface), bonded to 4 N", "atoms_like_it_with_itself": 1, "bond_lengths_ang": {"N": [1.79, 1.99, 2.0, 2.02]}, "height_over_the_clean_face's_outermost_heavy_atom_ang": 4.2, "binding_energy_eV": {"r²SCAN": 28.27, "HSE06": 28.15, "PBEsol": 27.85}, "shifts": [{"from": "free Ta(NtBu)(NEt2)3's Ta bonded to 4 N", "eV": {"r²SCAN": -0.57, "HSE06": -0.57, "PBEsol": -0.61}, "initial-state_part_in_r²SCAN_eV": 0.1, "final-state_part_in_r²SCAN_eV": -0.67}], "in_r²SCAN": {"bader_charge_without_and_with_the_hole_e": [2.4, 2.16], "species'_gain_of_bader_electrons_with_the_hole": 0.05, "correction_for_the_hole's_images_already_included_eV": 2.73}}, {"line": "N 1s", "atom": "N2", "which_is": "N in Ta(NtBu)(NEt2)3 (which has no bond to the surface), bonded to 2 C and Ta", "atoms_like_it_with_itself": 3, "bond_lengths_ang": {"C": [1.46, 1.46], "Ta": [2.0]}, "height_over_the_clean_face's_outermost_heavy_atom_ang": 3.3, "binding_energy_eV": {"r²SCAN": 402.04, "HSE06": 402.09, "PBEsol": 402.18}, "shifts": [{"from": "the substrate's own line", "eV": {"r²SCAN": 1.62, "HSE06": 1.66, "PBEsol": 1.63}, "initial-state_part_in_r²SCAN_eV": 1.53, "final-state_part_in_r²SCAN_eV": 0.09}, {"from": "free Ta(NtBu)(NEt2)3's N bonded to 2 C and Ta", "eV": {"r²SCAN": -0.77, "HSE06": -0.76, "PBEsol": -0.8}, "initial-state_part_in_r²SCAN_eV": -0.01, "final-state_part_in_r²SCAN_eV": -0.76}], "in_r²SCAN": {"bader_charge_without_and_with_the_hole_e": [-1.29, -1.19], "species'_gain_of_bader_electrons_with_the_hole": 0.05, "range_of_the_like_atoms'_initial-state_shifts_from_this_one_eV": [0.0, 0.26], "correction_for_the_hole's_images_already_included_eV": 2.68}}, {"line": "C 1s", "atom": "C3", "which_is": "C in Ta(NtBu)(NEt2)3 (which has no bond to the surface), bonded to 2 H, N and C", "atoms_like_it_with_itself": 1, "bond_lengths_ang": {"H": [1.09, 1.1], "N": [1.46], "C": [1.52]}, "height_over_the_clean_face's_outermost_heavy_atom_ang": 2.3, "binding_energy_eV": {"r²SCAN": 289.43, "HSE06": 289.46, "PBEsol": 289.4}, "shifts": [{"from": "free Ta(NtBu)(NEt2)3's C bonded to 2 H, N and C (the mean of 6 such atoms, at 290.82 eV in r²SCAN, which lie from 290.63 to 291.03)", "eV": {"HSE06": -1.4, "PBEsol": -1.43}, "initial-state_part_in_r²SCAN_eV": -0.49, "final-state_part_in_r²SCAN_eV": -0.9}], "in_r²SCAN": {"bader_charge_without_and_with_the_hole_e": [0.36, -0.73], "species'_gain_of_bader_electrons_with_the_hole": 0.06, "correction_for_the_hole's_images_already_included_eV": 2.61}}, {"line": "C 1s", "atom": "C4", "which_is": "C in Ta(NtBu)(NEt2)3 (which has no bond to the surface), bonded to 2 H, N and C", "atoms_like_it_with_itself": 5, "bond_lengths_ang": {"H": [1.09, 1.1], "N": [1.46], "C": [1.53]}, "height_over_the_clean_face's_outermost_heavy_atom_ang": 7.1, "binding_energy_eV": {"r²SCAN": 290.25, "HSE06": 290.29, "PBEsol": 290.23}, "shifts": [{"from": "free Ta(NtBu)(NEt2)3's C bonded to 2 H, N and C (the mean of 6 such atoms, at 290.82 eV in r²SCAN, which lie from 290.63 to 291.03)", "eV": {"r²SCAN": -0.57, "HSE06": -0.57, "PBEsol": -0.61}, "initial-state_part_in_r²SCAN_eV": 0.0, "final-state_part_in_r²SCAN_eV": -0.57}], "in_r²SCAN": {"bader_charge_without_and_with_the_hole_e": [0.43, -0.73], "species'_gain_of_bader_electrons_with_the_hole": 0.04, "range_of_the_like_atoms'_initial-state_shifts_from_this_one_eV": [-0.05, 0.3], "correction_for_the_hole's_images_already_included_eV": 2.95}}, {"line": "N 1s", "atom": "N5", "which_is": "N in Ta(NtBu)(NEt2)3 (which has no bond to the surface), bonded to C and Ta", "atoms_like_it_with_itself": 1, "bond_lengths_ang": {"C": [1.44], "Ta": [1.79]}, "height_over_the_clean_face's_outermost_heavy_atom_ang": 3.7, "binding_energy_eV": {"r²SCAN": 400.87, "HSE06": 400.92, "PBEsol": 401.06}, "shifts": [{"from": "the substrate's own line", "eV": {"r²SCAN": 0.45, "HSE06": 0.49, "PBEsol": 0.51}, "initial-state_part_in_r²SCAN_eV": 0.72, "final-state_part_in_r²SCAN_eV": -0.27}, {"from": "free Ta(NtBu)(NEt2)3's N bonded to C and Ta", "eV": {"r²SCAN": -0.69, "HSE06": -0.69, "PBEsol": -0.73}, "initial-state_part_in_r²SCAN_eV": 0.0, "final-state_part_in_r²SCAN_eV": -0.69}], "in_r²SCAN": {"bader_charge_without_and_with_the_hole_e": [-1.29, -1.15], "species'_gain_of_bader_electrons_with_the_hole": 0.05, "correction_for_the_hole's_images_already_included_eV": 2.72}}, {"line": "C 1s", "atom": "C6", "which_is": "C in Ta(NtBu)(NEt2)3 (which has no bond to the surface), bonded to N and 3 C", "atoms_like_it_with_itself": 1, "bond_lengths_ang": {"N": [1.44], "C": [1.53, 1.54, 1.54]}, "height_over_the_clean_face's_outermost_heavy_atom_ang": 3.7, "binding_energy_eV": {"r²SCAN": 290.08, "HSE06": 290.15, "PBEsol": 290.16}, "shifts": [{"from": "free Ta(NtBu)(NEt2)3's C bonded to N and 3 C", "eV": {"r²SCAN": -0.74, "HSE06": -0.74, "PBEsol": -0.77}, "initial-state_part_in_r²SCAN_eV": -0.04, "final-state_part_in_r²SCAN_eV": -0.7}], "in_r²SCAN": {"bader_charge_without_and_with_the_hole_e": [0.51, -0.66], "species'_gain_of_bader_electrons_with_the_hole": 0.05, "correction_for_the_hole's_images_already_included_eV": 2.71}}, {"line": "C 1s", "atom": "C7", "which_is": "C in Ta(NtBu)(NEt2)3 (which has no bond to the surface), bonded to 3 H and C", "atoms_like_it_with_itself": 9, "bond_lengths_ang": {"H": [1.09, 1.09, 1.09], "C": [1.52]}, "height_over_the_clean_face's_outermost_heavy_atom_ang": 2.7, "binding_energy_eV": {"r²SCAN": 289.13, "HSE06": 289.16, "PBEsol": 289.1}, "shifts": [{"from": "free Ta(NtBu)(NEt2)3's C bonded to 3 H and C (the mean of 6 such atoms, at 290.05 eV in r²SCAN, which lie from 289.90 to 290.23)", "eV": {"r²SCAN": -0.92, "HSE06": -0.91, "PBEsol": -0.96}, "initial-state_part_in_r²SCAN_eV": -0.01, "final-state_part_in_r²SCAN_eV": -0.91}], "in_r²SCAN": {"bader_charge_without_and_with_the_hole_e": [0.06, -1.09], "species'_gain_of_bader_electrons_with_the_hole": 0.06, "range_of_the_like_atoms'_initial-state_shifts_from_this_one_eV": [-0.28, 0.08], "correction_for_the_hole's_images_already_included_eV": 2.62}}], "agreement_of_the_functionals": {"shifts_whose_sign_they_agree_on": 9, "shifts_whose_sign_they_disagree_on": 0, "their_mean_span": "0.04 eV, or 5% of the shifts' mean size"}, "clean_face's_top_atoms'_binding_energies_in_r²SCAN_eV": ["N bonded to 2 H and Si, 0.0 Å deep: 402.16", "N bonded to H and 2 Si, 1.5 Å deep: 400.95", "N bonded to 3 Si, 1.2 Å deep: 400.59", "N bonded to 3 Si, 2.9 Å deep: 400.64"], "structure": {"about": "In Å, with z along the outward normal. The atoms with lines are numbered, and the rest of the species and the slab's nearest atoms follow.", "cell_ang": [[13.158, 0.0, 0.0], [-6.579, 11.395, 0.0], [0.0, 0.0, 28.0]], "atoms": ["Ta1 0.00 0.00 0.00", "N2 0.20 -1.76 -0.92", "C3 1.19 -2.14 -1.93", "C4 -1.08 0.29 2.83", "N5 1.37 1.03 -0.51", "C6 2.59 1.78 -0.50", "C7 -3.69 -0.06 -1.55", "C 2.33 3.22 -0.98", "C 3.60 1.10 -1.43", "C 3.16 1.83 0.92", "H 1.90 3.23 -1.98", "H 3.27 3.79 -1.01", "H 1.64 3.72 -0.31", "H 4.57 1.62 -1.42", "H 3.23 1.08 -2.45", "H 3.77 0.06 -1.10", "H 3.40 0.83 1.27", "H 2.42 2.26 1.60", "H 4.07 2.44 0.96", "C -1.65 3.33 0.30", "C -1.80 2.38 -0.88", "N -1.66 0.98 -0.49", "C -2.92 0.28 -0.27", "H -0.65 3.24 0.72", "H -2.37 3.11 1.08", "H -1.80 4.37 -0.01", "H -1.04 2.62 -1.63", "H -2.78 2.54 -1.34", "H -3.56 0.87 0.40", "H -2.71 -0.65 0.27", "H -3.99 0.83 -2.10", "H -4.59 -0.62 -1.30", "H -3.07 -0.67 -2.21", "C -1.47 -3.55 -1.52", "C -0.63 -2.87 -0.44", "C 2.18 -3.22 -1.49", "H -2.05 -4.37 -1.08", "H -0.85 -3.96 -2.31", "H -2.18 -2.84 -1.98", "H -0.01 -3.62 0.05", "H -1.29 -2.49 0.34", "H 0.70 -2.47 -2.85", "H 1.74 -1.23 -2.19", "H 1.68 -4.17 -1.28", "H 2.89 -3.40 -2.30", "H 2.73 -2.91 -0.60", "C 2.00 -1.72 2.01", "C 1.09 -0.78 2.79", "N -0.02 -0.28 2.00", "C -0.65 1.52 3.63", "H 2.83 -2.05 2.63", "H 2.41 -1.22 1.13", "H 1.45 -2.60 1.67", "H 1.69 0.04 3.19", "H 0.69 -1.32 3.66", "H -1.92 0.56 2.20", "H -1.44 -0.48 3.53", "H -1.50 1.94 4.17", "H 0.12 1.28 4.36", "H -0.26 2.29 2.96", "H -2.58 2.19 -3.40", "H 0.75 1.80 -3.36", "H -1.09 -0.78 -3.38", "H 2.07 2.44 -4.14", "H -1.45 -2.26 -4.09", "H 2.79 -0.64 -4.16", "H 3.98 -1.51 -3.38", "H -4.52 -1.35 -4.09", "H 5.31 3.02 -3.38", "H 5.11 1.54 -4.10", "H -2.62 -5.43 -3.38", "H 0.68 -5.73 -3.37", "N 1.09 2.21 -4.22", "N -1.15 -1.31 -4.24", "H 2.06 -5.15 -4.10", "N 3.47 -1.38 -4.24", "H 0.87 -0.88 -5.05", "H 2.83 -3.38 -5.04", "H -0.32 -3.81 -5.03", "H -5.93 -1.89 -3.37", "N -3.11 2.40 -4.23", "H 5.37 -4.57 -3.37", "H -3.75 0.41 -5.03", "H -3.75 3.17 -4.08"]}, "run_times": ["the ground state of a slab in VASP, in PBEsol and then r²SCAN and then HSE06, with its answer to a field (219 atoms): 2,185 s on 16 vCPUs (AMD EPYC).", "a core hole of a slab in VASP, in PBEsol and then r²SCAN and then HSE06, 7 runs (219 atoms): 1,127 to 1,785 s each on 16 vCPUs (AMD EPYC, Intel Xeon)."]}